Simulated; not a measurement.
{"material": "amorphous SiO₂/largely crystalline HfO₂ with an oxide layer of 50% Ge and 50% Ti", "family": "dipole layers between amorphous silica and largely crystalline hafnia", "design": {"dopant": "Ge", "codopant": "Ti", "share": 50}, "added_cations_1e14_per_cm2": {"Ge": 3.63, "Ti": 3.63}, "method": "Learned potentials made this structure. NEP89 quenched the two films, and PET-MAD relaxed them, and then, with every mass set to 25 u, melted the middle of the stack at 5000 K, held it at 3200 K for 4.5 ps, cooled it to 1400 K in 9 ps and then to 100 K, and relaxed it. r²SCAN at 500 eV (PAW, Γ point, dipole correction) then relaxed it for up to 12 steps, towards 0.12 eV/Å. Atoms tagged 0 stayed where the potentials put them, and those tagged 2 moved as one body. The undoped stacks' and crystalline oxides' values were calculated beforehand in the DFT code, with the same PAW files. A threshold shift is the vacuum step of a blank, which is the same stack with a layer of HfO₂, less this stack's.", "check_against_measurements": "This method missed its check: for six elements, differences between mean shifts were 0.32 V off, where 0.25 was allowed and predicting no change gives 0.44. That supports a large change's direction, and not its size. The other quantities are unchecked. No measured shift was compared for Ge. Measured with Ti alone, in other stacks: about +0.25 V for 1 nm of its oxide (Maeng et al., Applied Physics Letters 96, 082905, 2010).", "limits": "There is no silicon channel, gate metal or fixed charge, and the layer was put at the interface by hand. The potentials have no explicit long-range electrostatics. PET-MAD's energies favour large dipoles more than r²SCAN's do, so it probably exaggerates differences between layers. The slab's free faces can set its gap. The melt's height is fixed by an assumed volume for each oxide, which the added thickness mostly repeats.", "note": "This is one small glass. Its step scatters from glass to glass by 0.6 to 1.2 V, depending on the layer, so only the mean of many is a prediction. A state's shares are as the DFT code divides it among the atoms, and another division would give other shares.", "zero_of_the_shifts": "The blank only adds HfO₂ to HfO₂, which should shift nothing, yet its vacuum step lies 0.26 ± 0.05 V from that of the stack with no layer, for an unknown cause. So the zero of these shifts is unsure by about that much, and those from the blank were mostly more negative than the measured ones. This layer's mean shift is negative from the blank and positive from the stack with no layer, so the calculation doesn't show which way it moves a threshold.", "threshold_shift_of_all_cells_V": {"mean": -0.12, "standard_error": 0.07, "cells": 124, "mean_from_the_stack_with_no_layer": 0.134}, "r2SCAN": {"vacuum_step_hafnia_less_silica_eV": -2.162, "slab_gap_eV": 1.012, "highest_filled_state_shares": {"O": 0.93, "Si": 0.07, "Hf": 0.0, "Ti": 0.0, "Ge": 0.0}, "lowest_empty_state_shares": {"O": 0.23, "Si": 0.02, "Hf": 0.0, "Ti": 0.75, "Ge": 0.0}, "threshold_shift_V": 0.518, "largest_force_left_eV_per_angstrom": 0.099, "dopants": {"Ge": {"effective_coordination_number": 3.9, "oxygen_bond_angstrom": 1.769, "share_of_its_oxygens_on_Si": 0.13, "share_of_its_oxygens_on_Hf": 0.6}, "Ti": {"effective_coordination_number": 4.27, "oxygen_bond_angstrom": 1.844, "share_of_its_oxygens_on_Si": 0.39, "share_of_its_oxygens_on_Hf": 0.44}}, "Si_O_Si_bridges": 42, "oxygens_on_one_Si": 12, "O_O_bonds": 0}, "structure_from_the_learned_potentials": {"cell_angstrom": [10.5, 10.5, 29.0], "elements": "O Si Si O O Si Si O O Si O O Si O O O O O Si O O O O O O O O O Si O O Si O O O Si Si O O O Si O O O Si O O Si O O Si Si Si O Si O O O O Si O O Si Si Si O Si Si O O O O O O Hf O Hf Hf O O O O Hf Hf O Hf O O O O O O Hf Hf O O Hf Hf O O Hf O O Hf Hf O O O O Hf Hf O O Hf O O Hf O O O O O Hf O O Hf O Hf O Hf O O O O Hf O O O Hf O O O O Hf Ti O Ti O Ti Ge O O O Ge Ge O O Ti O O O O O Ge O O O O", "tags": "011101000001011010001111010101010000000011110111101000111001010111011001112211222121221112221211221122122221111211211122121212111222221211221121111111111111111111111111", "positions_angstrom": [[0.079, 10.281, 7.637], [8.453, 2.123, 10.144], [6.007, 5.912, 13.122], [0.856, 3.571, 9.807], [1.404, 2.57, 7.433], [6.722, 4.056, 8.777], [5.028, 10.358, 7.001], [2.867, 2.865, 5.323], [10.083, 4.404, 7.656], [9.795, 4.608, 6.045], [2.537, 8.238, 8.405], [8.087, 3.56, 9.603], [1.362, 2.436, 5.811], [8.752, 8.807, 12.125], [4.758, 1.068, 10.766], [9.0, 10.304, 5.477], [6.443, 7.48, 13.147], [5.268, 10.115, 8.58], [1.043, 3.939, 8.233], [8.203, 4.44, 5.694], [8.937, 9.443, 9.749], [5.307, 5.63, 11.706], [1.298, 2.194, 11.988], [0.723, 8.819, 10.239], [4.459, 1.349, 6.697], [0.132, 10.415, 12.05], [0.972, 0.906, 5.421], [6.145, 9.207, 10.743], [0.024, 10.211, 5.999], [0.278, 4.679, 12.062], [4.045, 9.175, 6.468], [5.067, 2.645, 11.026], [6.815, 3.069, 7.477], [0.403, 8.743, 5.478], [2.076, 5.134, 7.838], [9.358, 0.05, 8.689], [3.682, 5.298, 8.06], [0.218, 3.483, 5.284], [10.279, 6.094, 5.595], [7.656, 1.917, 5.358], [3.847, 5.135, 11.223], [1.231, 0.948, 14.266], [0.305, 7.145, 12.761], [3.801, 3.517, 11.537], [0.621, 7.326, 6.218], [3.736, 5.45, 9.666], [6.277, 2.718, 12.165], [5.855, 0.118, 10.003], [7.24, 1.037, 10.214], [2.228, 7.192, 6.007], [0.052, 7.261, 14.418], [4.264, 2.882, 6.169], [7.805, 0.562, 6.223], [8.265, 0.832, 7.768], [1.402, 0.706, 12.632], [5.569, 3.292, 9.679], [6.529, 5.571, 8.572], [6.435, 10.212, 6.218], [4.238, 3.925, 7.426], [1.06, 6.089, 11.76], [4.31, 6.599, 7.306], [0.995, 6.429, 10.161], [3.308, 7.849, 7.016], [0.339, 3.265, 11.296], [1.14, 7.707, 9.113], [9.771, 1.334, 9.638], [7.058, 3.302, 5.906], [9.92, 9.297, 11.101], [2.645, 5.857, 12.054], [5.545, 3.432, 5.289], [0.199, 7.421, 7.802], [9.206, 2.702, 11.602], [1.803, 7.057, 19.565], [4.443, 3.588, 20.164], [4.255, 3.756, 22.19], [0.373, 3.759, 23.664], [6.018, 8.948, 19.525], [0.791, 9.805, 16.32], [5.67, 5.511, 21.707], [3.141, 5.506, 21.902], [2.815, 0.255, 23.713], [2.166, 2.142, 18.234], [6.919, 2.005, 23.29], [3.365, 3.774, 18.503], [8.392, 5.506, 21.902], [6.92, 9.005, 23.29], [4.57, 7.327, 20.098], [1.729, 0.228, 19.786], [6.911, 4.002, 19.472], [8.064, 7.255, 23.714], [5.624, 3.759, 23.662], [5.668, 2.009, 21.705], [3.414, 7.202, 18.3], [1.67, 9.004, 23.292], [6.288, 7.656, 16.019], [7.036, 0.46, 19.559], [1.67, 5.505, 23.293], [4.256, 7.256, 22.191], [0.794, 5.928, 14.953], [4.734, 5.47, 18.436], [1.669, 2.005, 23.29], [0.374, 0.259, 23.664], [4.625, 2.053, 18.04], [9.507, 3.756, 22.19], [9.506, 7.258, 22.19], [0.373, 7.261, 23.666], [0.419, 2.01, 21.707], [10.352, 5.236, 18.021], [9.677, 10.472, 20.036], [7.951, 7.341, 16.903], [8.676, 3.928, 18.253], [3.142, 9.005, 21.902], [2.526, 0.421, 16.402], [8.645, 0.24, 18.321], [8.065, 0.255, 23.713], [1.763, 4.041, 19.812], [0.962, 4.641, 16.345], [4.529, 0.365, 20.071], [2.814, 7.253, 23.715], [3.141, 2.008, 21.901], [3.498, 7.256, 16.324], [8.391, 9.007, 21.902], [3.256, 0.29, 18.446], [2.816, 3.755, 23.716], [4.529, 9.065, 18.211], [9.505, 0.257, 22.189], [9.707, 3.938, 20.088], [5.846, 2.093, 19.605], [9.544, 0.504, 16.189], [4.255, 0.257, 22.189], [5.623, 0.26, 23.663], [0.421, 5.511, 21.708], [8.392, 2.007, 21.9], [5.623, 7.259, 23.666], [0.608, 8.9, 19.57], [0.42, 9.009, 21.706], [9.817, 2.034, 18.426], [6.968, 7.033, 19.378], [6.92, 5.505, 23.292], [5.67, 9.009, 21.707], [9.885, 7.186, 20.063], [7.835, 5.44, 17.284], [8.066, 3.755, 23.715], [0.787, 2.186, 19.691], [0.523, 5.649, 19.747], [2.845, 0.016, 12.385], [4.734, 7.468, 15.133], [10.018, 9.139, 17.806], [7.754, 3.28, 12.912], [5.961, 5.634, 19.73], [7.469, 9.067, 18.006], [2.277, 3.28, 15.657], [1.987, 9.026, 17.915], [4.285, 10.423, 13.448], [2.607, 1.683, 15.175], [7.35, 4.978, 13.291], [9.73, 3.506, 16.204], [6.938, 8.987, 12.332], [7.659, 2.116, 17.293], [4.939, 5.8, 14.31], [4.04, 8.929, 14.255], [8.089, 2.237, 14.324], [9.138, 7.39, 15.231], [8.781, 2.068, 15.908], [4.115, 1.448, 14.341], [6.024, 10.375, 13.116], [2.414, 5.3, 17.554], [0.873, 8.596, 14.849]]}, "structure_after_r2SCAN": {"cell_angstrom": [10.5, 10.5, 29.0], "elements": "O Si Si O O Si Si O O Si O O Si O O O O O Si O O O O O O O O O Si O O Si O O O Si Si O O O Si O O O Si O O Si O O Si Si Si O Si O O O O Si O O Si Si Si O Si Si O O O O O O Hf O Hf Hf O O O O Hf Hf O Hf O O O O O O Hf Hf O O Hf Hf O O Hf O O Hf Hf O O O O Hf Hf O O Hf O O Hf O O O O O Hf O O Hf O Hf O Hf O O O O Hf O O O Hf O O O O Hf Ti O Ti O Ti Ge O O O Ge Ge O O Ti O O O O O Ge O O O O", "tags": "011101000001011010001111010101010000000011110111101000111001010111011001112211222121221112221211221122122221111211211122121212111222221211221121111111111111111111111111", "positions_angstrom": [[0.079, 10.281, 7.637], [8.462, 2.108, 10.149], [6.091, 5.81, 13.113], [0.877, 3.548, 9.805], [1.404, 2.57, 7.433], [6.672, 4.012, 8.806], [5.028, 10.358, 7.001], [2.867, 2.865, 5.323], [10.083, 4.404, 7.656], [9.795, 4.608, 6.045], [2.537, 8.238, 8.405], [8.059, 3.537, 9.627], [1.362, 2.436, 5.811], [8.839, 8.672, 12.093], [4.82, 0.948, 10.87], [9.0, 10.304, 5.477], [6.497, 7.385, 13.108], [5.268, 10.115, 8.58], [1.043, 3.939, 8.233], [8.203, 4.44, 5.694], [8.976, 9.44, 9.759], [5.374, 5.493, 11.718], [1.327, 2.132, 11.985], [0.765, 8.797, 10.237], [4.459, 1.349, 6.697], [0.16, 10.363, 12.081], [0.972, 0.906, 5.421], [6.204, 9.109, 10.669], [0.024, 10.211, 5.999], [0.354, 4.641, 12.068], [4.045, 9.175, 6.468], [5.114, 2.545, 11.071], [6.815, 3.069, 7.477], [0.403, 8.743, 5.478], [2.076, 5.134, 7.838], [9.358, 0.05, 8.689], [3.682, 5.298, 8.06], [0.218, 3.483, 5.284], [10.279, 6.094, 5.595], [7.656, 1.917, 5.358], [3.906, 5.038, 11.221], [1.395, 0.869, 14.263], [0.479, 7.115, 12.797], [3.847, 3.424, 11.563], [0.621, 7.326, 6.218], [3.732, 5.365, 9.678], [6.34, 2.647, 12.203], [5.899, 0.056, 10.004], [7.28, 0.982, 10.235], [2.228, 7.192, 6.007], [0.318, 7.253, 14.443], [4.264, 2.882, 6.169], [7.805, 0.562, 6.223], [8.265, 0.832, 7.768], [1.467, 0.635, 12.613], [5.574, 3.116, 9.679], [6.395, 5.509, 8.686], [6.435, 10.212, 6.218], [4.238, 3.925, 7.426], [1.156, 6.043, 11.761], [4.31, 6.599, 7.306], [1.048, 6.409, 10.17], [3.308, 7.849, 7.016], [0.386, 3.226, 11.297], [1.155, 7.682, 9.11], [9.783, 1.335, 9.628], [7.058, 3.302, 5.906], [9.97, 9.262, 11.092], [2.731, 5.786, 12.062], [5.545, 3.432, 5.289], [0.199, 7.421, 7.802], [9.242, 2.682, 11.601], [2.13, 7.048, 19.515], [4.849, 3.606, 20.203], [4.628, 3.792, 22.227], [0.746, 3.795, 23.701], [6.313, 8.979, 19.569], [1.099, 9.812, 16.333], [6.044, 5.547, 21.744], [3.514, 5.542, 21.939], [3.188, 0.291, 23.75], [2.5, 2.216, 18.219], [7.292, 2.041, 23.327], [3.731, 3.81, 18.557], [8.766, 5.542, 21.939], [7.293, 9.04, 23.328], [4.794, 7.548, 20.13], [2.096, 0.28, 19.786], [7.31, 4.004, 19.532], [8.438, 7.29, 23.751], [5.997, 3.795, 23.699], [6.041, 2.045, 21.742], [3.773, 7.261, 18.329], [2.043, 9.039, 23.329], [6.561, 7.625, 15.968], [7.394, 0.458, 19.612], [2.043, 5.541, 23.33], [4.63, 7.292, 22.228], [1.054, 5.93, 15.003], [5.096, 5.538, 18.584], [2.043, 2.041, 23.327], [0.747, 0.295, 23.701], [4.972, 2.076, 18.075], [9.88, 3.792, 22.227], [9.879, 7.293, 22.228], [0.746, 7.296, 23.703], [0.792, 2.046, 21.744], [10.761, 5.192, 18.048], [10.04, 10.478, 20.072], [8.223, 7.391, 16.868], [9.059, 3.954, 18.273], [3.515, 9.041, 21.939], [2.813, 0.461, 16.38], [8.986, 0.237, 18.373], [8.438, 0.29, 23.75], [2.152, 4.081, 19.864], [1.327, 4.615, 16.342], [4.878, 0.395, 20.087], [3.188, 7.289, 23.752], [3.514, 2.043, 21.938], [3.81, 7.316, 16.347], [8.765, 9.042, 21.939], [3.606, 0.328, 18.424], [3.189, 3.791, 23.753], [4.892, 9.143, 18.166], [9.878, 0.293, 22.226], [10.078, 3.97, 20.119], [6.2, 2.078, 19.632], [9.829, 0.513, 16.236], [4.628, 0.292, 22.226], [5.996, 0.296, 23.7], [0.794, 5.546, 21.745], [8.765, 2.043, 21.937], [5.996, 7.295, 23.703], [0.962, 8.924, 19.593], [0.793, 9.045, 21.743], [10.168, 2.031, 18.484], [7.264, 7.068, 19.569], [7.293, 5.541, 23.329], [6.043, 9.045, 21.744], [10.254, 7.214, 20.102], [8.201, 5.522, 17.408], [8.439, 3.791, 23.752], [1.159, 2.215, 19.711], [0.872, 5.658, 19.782], [2.884, -0.096, 12.328], [4.981, 7.451, 15.089], [10.36, 9.156, 17.842], [7.832, 3.198, 12.949], [6.401, 5.572, 19.8], [7.792, 9.054, 18.035], [2.486, 3.25, 15.478], [2.334, 9.066, 17.942], [4.396, 10.332, 13.305], [2.818, 1.642, 15.067], [7.458, 4.905, 13.286], [10.029, 3.504, 16.24], [7.023, 8.869, 12.241], [7.984, 2.151, 17.372], [5.084, 5.721, 14.358], [4.196, 8.87, 14.186], [8.296, 2.231, 14.394], [9.396, 7.413, 15.222], [9.063, 2.074, 15.95], [4.277, 1.38, 14.166], [6.156, 10.269, 13.026], [2.841, 5.257, 17.489], [1.159, 8.567, 14.898]]}, "run_times": ["melt and quench of 2 cells with the learned potential PET-MAD, 64 runs (168 atoms): 2,103 to 5,665 s each on 4 vCPUs (AMD EPYC, Intel Xeon).", "r²SCAN relaxation, 126 runs (168 atoms): 106 to 608 s each on 16 vCPUs (AMD EPYC, Intel Xeon).", "HSE06 single point, 4 runs (168 atoms): 455 to 755 s each on 16 vCPUs (AMD EPYC)."]}